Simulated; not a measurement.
{"formula": "Y2OBr3", "space_group": "C2/m", "property": "one free layer's structure and bands, and the energy to peel it off the crystal", "method": {"name": "r²SCAN+rVV10, with HSE06 for the gap that is marked so", "program": "dft", "known_error": "In our tests its exfoliation energies lay within the wide scatter of measurements for three crystals and 35% under the one measurement for a fourth, the gaps of 11 monolayers were on average a fifth narrower than tunnelling spectra give on a substrate (which itself narrows them), and the ionisation energies of three dichalcogenides were within 0.15 eV of the usual values on a substrate, so that with the narrow gaps their affinities came out 0.4 to 0.6 eV too large, while wide-gap BN's ionisation energy was 1.5 eV too small. Those tests were all without HSE06."}, "notes": ["Here k is in the reciprocal vectors of the layer's cell.", "The layer's values leave out spin–orbit coupling.", "The shortest contact between the crystal's layers is Br–Br.", "The layer was relaxed with about 14 Å of vacuum between its images, keeping its symmetry, and wasn't tested for distortions or unstable vibrations. Its cell is converged to about 0.3% by its stress, with any steps made between relaxations in fixed cells.", "The space group and the ground state are the bulk crystal's, as are the sizes of the errors in the later notes, though their warnings about the method hold for the layer too.", "The remaining notes are on the crystal's structure and ground state.", "The gap of a halide in r²SCAN+rVV10 is typically 25 to 35% too narrow, by our tests."], "caution": "Some of these results are doubtful; see the notes after them.", "structure": {"free_layer": {"layer_group_in_its_standard_setting": "c2/m11", "cell": {"a": 3.898, "b": 9.823, "gamma": 101.44}, "columns": ["element", "x", "y", "height_Å"], "atoms": [["Y", 0.4975, 0.9949, -1.585], ["Y", 0.1379, 0.2757, -0.118], ["Y", 0.8621, 0.7243, 0.118], ["Y", 0.5026, 0.0051, 1.585], ["O", 0.5837, 0.1673, -0.04], ["O", 0.4163, 0.8327, 0.04], ["Br", 0.0887, 0.1774, -2.872], ["Br", 0.9021, 0.8042, -2.734], ["Br", 0.7336, 0.4672, -1.49], ["Br", 0.2664, 0.5328, 1.49], ["Br", 0.0979, 0.1958, 2.734], ["Br", 0.9113, 0.8226, 2.872]], "relaxed_in": "r²SCAN+rVV10"}, "bulk_crystal": {"cell": {"a": 16.691, "b": 3.913, "c": 10.774, "beta": 121.07}, "sites": [["Y", "4i", 0.0772, 0, 0.455], ["Y", "4i", 0.3694, 0, 0.2197], ["O", "4i", 0.0809, 0, 0.6683], ["Br", "4i", 0.1635, 0, 0.0137], ["Br", "4i", 0.2749, 0, 0.3838], ["Br", "4i", 0.4536, 0, 0.7677]], "relaxed_in": "r²SCAN+rVV10", "starting_structure": "a calculated one from the Alexandria database"}}, "values": {"exfoliation_energy_meV_per_Å2": 15.2, "exfoliation_energy_meV_per_atom": 48, "layer_band_gap_eV": 1.34, "layer_gap_is_direct": false, "layer_least_direct_gap_eV": 1.49, "layer_valence_top_at": "k = (0.5, 0)", "layer_conduction_bottom_at": "Γ", "layer_band_gap_hse06_eV": 1.71, "layer_ionisation_energy_eV": 4.09, "layer_electron_affinity_eV": 2.75, "layer_magnetic_order": "none", "layer_thickness_between_outermost_nuclei_Å": 5.74, "layer_strain_when_freed_percent": {"least": -0.4, "greatest": -0.1}, "layer_spacing_in_the_crystal_Å": 7.99, "shortest_contact_between_layers_Å": 3.6}, "ground_state": {"method": "r²SCAN+rVV10", "program": "dft", "energy_above_hull_meV_per_atom": 11, "magnetic_order": "none"}, "notes_on_the_results": {"notes": ["Where the edges lie is less sure than the gap, since other valleys may come close.", "In HSE06, by the DFT code, at the same positions and without spin–orbit coupling, the layer's gap is 1.71 eV, indirect by 0.21 eV. The crystal's gap in HSE06 is 1.47 eV."]}, "run_times": {"this_property": ["r²SCAN+rVV10 single point, 7 runs (12 atoms): from 20 s to 34 s (both of those: 72 k-points) on 4 vCPUs (Intel Xeon), summing to 3.2 min.", "r²SCAN+rVV10 single point, 7 runs (12 atoms, 72 k-points): 8 to 16 s each on 16 vCPUs (Intel Xeon), summing to 85 s.", "r²SCAN+rVV10 relaxation in a fixed cell, 4 runs (12 atoms, 18 k-points, cell with vacuum): from 9 s (6 steps) to 18 s (5 steps) on 16 vCPUs, summing to 47 s.", "r²SCAN+rVV10 single point with band energies, 2 runs (12 atoms, 18 k-points, cell with vacuum): 17 s (bands at 50 k-points) and 18 s (bands at 45 k-points) on 16 vCPUs (Intel Xeon).", "HSE06 single point with band energies (12 atoms, 20 k-points, bands at 4 k-points): 77 s on 32 vCPUs (Intel Xeon).", "HSE06 single point with band energies (12 atoms, 81 k-points, bands at 3 k-points): 22 s on 16 vCPUs (AMD EPYC).", "Together these used 1.7 vCPU-hours."]}}